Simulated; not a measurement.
{"formula": "KNbOBr2Cl2", "space_group": "C2", "property": "relaxed structure and formation energy", "method": {"name": "r²SCAN+rVV10", "program": "dft", "known_error": "On layered crystals in our tests, it missed measured formation enthalpies by 0.08 eV per atom and volumes by 1.9% on average. Its competing phases and elements may have used any of our builds. Put on one zero, their energies agreed within 0.13 meV per atom in nine of ten, but about one magnetic run in fifty ended in another state."}, "notes": ["The hull is built from a list of measured and predicted phases of these elements, in the same method. Most of those were relaxed by a learned potential and then loosely by DFT, which in a few left the potential's cell as it was.", "In our tests the cohesive energies of 22 transition metals missed by 0.4 eV per atom on average, and a compound carries its elements' errors in proportion.", "Our list of phases has no other structure of this formula, so none was compared.", "The gap of a halide in r²SCAN+rVV10 is typically 25 to 35% too narrow, by our tests."], "structure": {"cell": {"a": 12.692, "b": 3.994, "c": 7.377, "beta": 107.08}, "sites": [["K", "2a", 0, 0, 0], ["Nb", "2b", 0, 0.4368, 0.5], ["O", "2b", 0, 0.9961, 0.5], ["Br", "4c", 0.1526, 0.5066, 0.8126], ["Cl", "4c", 0.1332, 0.5051, 0.3309]], "relaxed_in": "r²SCAN+rVV10", "before_relaxation": {"source": "a calculated one from the Open Quantum Materials Database", "space_group": "C2", "cell": {"a": 14.048, "b": 4.063, "c": 7.447, "beta": 106.48}, "sites": [["K", "2a", 0, 0, 0], ["Nb", "2b", 0, 0.4364, 0.5], ["O", "2b", 0, 0.9962, 0.5], ["Br", "4c", 0.1385, 0.5071, 0.8092], ["Cl", "4c", 0.1218, 0.506, 0.3307]]}}, "values": {"formation_energy_eV_per_atom": -1.905, "energy_above_hull_meV_per_atom": 1, "cohesive_energy_eV_per_atom": 4.21, "band_gap_eV": 2.23, "gap_is_direct": false, "least_direct_gap_eV": 2.29, "density_g_per_cm3": 3.52, "volume_Å3_per_atom": 25.53, "magnetic_order": "none", "dimensions_of_bonding": 2, "is_polar": true, "nearest_neighbours_Å": {"Nb–O": 1.76, "Nb–Cl": 2.39, "Nb–Br": 2.55, "K–Cl": 3.21}, "neighbours": {"K": "4 Cl (2 at 3.21 and 2 at 3.23 Å) and 4 Br (2 at 3.33 and 2 at 3.37 Å) [KCl₄Br₄ cube]", "Nb": "2 O at 1.76 and 2.23 Å, 2 Cl at 2.39 Å and 2 Br at 2.55 Å [NbO₂Cl₂Br₂ octahedron, uneven bonds, angles 83 to 97°]", "O": "2 Nb at 1.76 and 2.23 Å (180° apart)", "Br": "1 Nb at 2.55 Å and 2 K at 3.33 and 3.37 Å", "Cl": "1 Nb at 2.39 Å and 2 K at 3.21 and 3.23 Å"}, "shortest_distances_of_other_pairs_Å": {"K–O": 3.69, "K–K": 3.99, "Nb–Nb": 3.99}, "lowest_mixture_of_other_formulas": [{"formula": "KNbOBr4", "space_group": "C2", "share_of_atoms": 0.5, "formation_energy_eV_per_atom": -1.705, "structure_is_from": "OQMD"}, {"formula": "KNbOCl4", "space_group": "C2", "share_of_atoms": 0.5, "formation_energy_eV_per_atom": -2.108, "structure_is_from": "OQMD"}], "energy_above_that_mixture_meV_per_atom": 1}, "notes_on_the_results": {"notes": ["DFT reaches this structure both by itself and after a learned potential has taken the relaxation's first steps. No distortion of lower symmetry was looked for, except any that an order of spins or orbitals brings, so the crystal may be unstable against one.", "Through its 2 O, 2 Br and 2 Cl, Nb shares corners with 2 Nb (Nb–O–Nb 180°). That count leaves out K.", "The strongest bonds, judged by their lengths, form layers, and the shortest contact between those is Br–Br at 3.71 Å.", "The formation energy is relative to bcc K, bcc Nb, O₂ molecules, solid Br₂ and Cl₂ molecules.", "No moments survive from a start with parallel spins.", "The band gap is indirect, from the zone-boundary point k = (1, 0, −0.5) to the zone-boundary point k = (1, 0, 0). The least direct gap lies at a point near k = (0.15, 0, 0.02). Here k is in the reciprocal axes of the conventional cell."]}, "run_times": {"relaxation_and_ground_state": ["The learned potential PET-MAD, first guess at the structure, which DFT may not use (7 atoms): 12 s on 4 vCPUs (AMD EPYC).", "r²SCAN+rVV10 single point, 2 runs (7 atoms, 60 k-points, spin-polarised): 23 to 24 s each on 4 vCPUs (Intel Xeon).", "r²SCAN+rVV10 relaxation, 3 runs (7 atoms): from 22 s (36 k-points, 5 steps) to 33 s (60 k-points, 8 steps) on 4 vCPUs (Intel Xeon), summing to 80 s.", "r²SCAN+rVV10 relaxation (7 atoms, 225 k-points, 4 steps): 20 s on 16 vCPUs (Intel Xeon).", "r²SCAN+rVV10 single point with band energies, 3 runs (7 atoms, 60 k-points): from 7 s (bands at 15 k-points) to 33 s (bands at 88 k-points) on 4 vCPUs (Intel Xeon), summing to 48 s.", "Together these used 18 vCPU-minutes."]}}